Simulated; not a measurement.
{"formula": "TiO", "space_group": "Pm", "property": "orbital make-up of the electronic states", "method": {"name": "r²SCAN+U (U = 1.4 eV on Ti), with Löwdin's projections of the states", "program": "our DFT code", "known_error": "In our tests on eleven compounds of Cr to Ni, VASP's U, which acts on other orbitals than our DFT code's, gave the d states 1 to 9 points more of the valence edge, in one made the lowest empty state another band's, and moved the d states' centre up by up to 0.4 eV and the anion's p down by up to 0.6 in the five where those were compared, while another choice of orbitals often changes a share by 10 to 60% of itself."}, "notes": ["Our DFT code projects the states on free atoms' orbitals, made orthogonal by Löwdin's method, and our own script averages over energy, so counts and shares are approximate.", "A shell's centre is the mean energy of the middle 80% of its filled states, over all its element's atoms, and its marks are the means around their 10% and 90% points. Its count includes its share of the bonds, so a formally empty shell has one too.", "What a shell has below the lowest energy that is counted, as in the 2s bands of N, O and F, is left out, so its count can be short.", "Energies are from the Fermi level, and states are counted down to −12 eV. A shell may have gaps between its marks, so its centre is a mean and needn't be a level. Weight in a distant band can pull a mark far out, and the centre too.", "The U lowers the filled states of the shell that it acts on and raises the empty ones, so these figures depend on its size.", "Densities of states are of both spins, and are converged to about 5%, except beside narrow peaks and in dips. Those at the Fermi level are averaged over about 0.1 eV, so beside a steep edge they take in its tail.", "The rest of the states lies in shells that aren't named, such as most elements' outer s, or in no orbital, as between the atoms. Most metals' empty p shells aren't projected on, so their neighbours' counts and shares take in part of that weight.", "The remaining notes are on the crystal's structure and ground state.", "r²SCAN+U can choose the wrong magnetic order, or give one to a crystal that really has none.", "A U can give moments to a compound with one d electron that really has none, as it does the metal SrVO₃, and VO₂, whose ions really pair."], "caution": "The crystal's structure or ground state is in some doubt; see the notes after the results.", "structure": {"cell": {"a": 7.704, "b": 2.882, "c": 8.75, "beta": 100.6}, "sites": [["Ti", "1a", 0, 0, 0], ["Ti", "1a", -0.0007, 0, 0.6761], ["Ti", "1a", 0.3304, 0, 0.2215], ["Ti", "1a", 0.3325, 0, 0.5607], ["Ti", "1a", 0.6678, 0, 0.1179], ["Ti", "1a", 0.6684, 0, 0.7799], ["Ti", "1b", 0.0145, 0.5, 0.3391], ["Ti", "1b", 0.3368, 0.5, 0.8925], ["Ti", "1b", 0.6558, 0.5, 0.4513], ["O", "1b", 0.0802, 0.5, 0.8517], ["O", "1b", 0.1285, 0.5, 0.1582], ["O", "1b", 0.1278, 0.5, 0.5595], ["O", "1b", 0.3976, 0.5, 0.4033], ["O", "1b", 0.463, 0.5, 0.1067], ["O", "1b", 0.4665, 0.5, 0.7199], ["O", "1b", 0.765, 0.5, 0.2704], ["O", "1b", 0.774, 0.5, 0.9676], ["O", "1b", 0.7951, 0.5, 0.6606]], "relaxed_in": "r²SCAN+U (U = 1.4 eV on Ti)", "starting_structure": "a calculated one from the Open Quantum Materials Database"}, "values": {"filled_shells": {"Ti 3d": {"electrons_per_atom": 2.6, "centre_eV": -3.24, "lower_mark_eV": -8.1, "upper_mark_eV": -0.9}, "O 2p": {"electrons_per_atom": 4.9, "centre_eV": -7.13, "lower_mark_eV": -8.6, "upper_mark_eV": -5.7}}, "states_at_the_fermi_level_per_eV_per_atom": 0.076, "mean_states_per_eV_per_atom_in_ranges_from_the_fermi_level": {"−1.5 to 0 eV": 0.34, "−0.3 to 0 eV": 0.092, "0 to 0.3 eV": 0.16, "0 to 1.5 eV": 0.71}, "shares_at_the_fermi_level_percent": {"Ti 3d": 85, "O 2p": 9, "the rest": 6}, "states_at_the_fermi_level_per_eV_per_atom_of_its_element": {"Ti 3d": 0.13, "O 2p": 0.014}}, "ground_state": {"method": "r²SCAN+U", "program": "our DFT code", "energy_above_hull_meV_per_atom": 64, "magnetic_order": "antiferromagnetic"}, "notes_on_the_results": {"notes": ["Within 1.5 eV of the Fermi level the density of states, per eV and atom and averaged over about 0.1 eV, is highest (1.21) at the upper end of that range. Within 1.5 eV of the Fermi level it is lowest (0.073) at −0.05 eV.", "The remaining notes are on the crystal's structure and ground state.", "Another structure of this formula, one from the Materials Project in space group P-62m, lies 51 meV per atom below the crystal.", "The lowest calculated mixture of competing phases rests on the fitted energy of Ti, with which that metal's compounds are usually off by 0.1 eV for each of its atoms, and seldom by over 0.3. Alloys and other metal-rich compounds of Ti are left out in r²SCAN+U, and one of them might lower the mixture.", "The electrons with a U may settle in several states, and this is the lowest that a search found in this cell.", "The crystal comes out as a metal with its U, which suits insulators: a U favours moments, and an order of charges or orbitals that would open a gap can be missed."]}, "run_times": {"this_property": ["Our DFT code, r²SCAN+U single point with density of states (36 atoms, 120 k-points, 864-point k-mesh for the density of states, spin-polarised): 19 min on 16 vCPUs (Intel Xeon)."]}}